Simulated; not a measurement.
{"formula": "SrPdAl3", "space_group": "Cmcm", "property": "electric field gradients and quadrupole couplings", "method": {"name": "r²SCAN", "program": "our DFT code", "known_error": "In our tests on 74 crystals, 83 quadrupole couplings of various elements lay typically 10% from the measured ones, and within 25% four times in five, though small ones can be far off."}, "notes": ["The gradients are for atoms at rest. Vzz is the tensor's principal value of largest size. A coupling is the size of eQVzz/h, for the isotope's tabulated quadrupole moment Q (Stone, IAEA, INDC(NDS)-0833, 2021). A site's number counts its element's sites in the structure's order.", "The gradient at Pd is what is left of large parts that cancel. In our repeats of gradients over 0.3 × 10²¹ V/m² that passed our other checks, our DFT code's and VASP's sizes differed by over a quarter at 3 of 36 sites of Pd and 12 of 55 of Pt."], "caution": "Some of these results are doubtful; see the notes after them.", "structure": {"cell": {"a": 6.46, "b": 10.621, "c": 6.037}, "sites": [["Sr", "4c", 0, 0.2356, 0.25], ["Pd", "4c", 0, 0.9, 0.25], ["Al", "4c", 0, 0.663, 0.25], ["Al", "8e", 0.2756, 0, 0]], "relaxed_in": "r²SCAN", "starting_structure": "a guess, made by putting other elements into another crystal's structure, and relaxing or resizing it with learned potentials"}, "values": {"sites": {"Sr": {"Vzz_1e21_V_per_m2": -1.61, "asymmetry": 0.32, "isotope": "87Sr", "quadrupole_coupling_size_MHz": 11.9, "highest_NQR_line_MHz": 1.96}, "Pd": {"Vzz_1e21_V_per_m2": 3.44, "asymmetry": 0.27, "isotope": "105Pd", "quadrupole_coupling_size_MHz": 54.9, "highest_NQR_line_MHz": 16.2}, "Al1": {"Vzz_1e21_V_per_m2": 0.87, "asymmetry": 0.72, "Vzz_axis": "along a", "isotope": "27Al", "quadrupole_coupling_size_MHz": 3.07, "highest_NQR_line_MHz": 0.852}, "Al2": {"Vzz_1e21_V_per_m2": 0.71, "asymmetry": 0.15, "Vzz_axis": "at 48° to its shortest bond (to Pd)", "isotope": "27Al", "quadrupole_coupling_size_MHz": 2.5, "highest_NQR_line_MHz": 0.747}}}, "ground_state": {"method": "r²SCAN", "program": "our DFT code", "energy_above_hull_meV_per_atom": 13, "magnetic_order": "none"}, "notes_on_the_results": {"notes": ["By Löwdin's projections, Al1's p orbital along the axis of Vzz holds 0.72 electrons, and the two across it 0.75 each on average; Al2's p orbital along the axis of Vzz holds 0.68 electrons, and the two across it 0.73 each on average. These counts move charge from anions to cations, so they compare only between sites with like neighbours, and to about 0.03 electron. In our tests an imbalance of under 0.2 electron followed the gradient poorly.", "At Sr and Pd, a coarser mesh of k-points may change the gradient by up to a quarter, or by 0.04 × 10²¹ V/m² where it is small."]}, "run_times": {"this_property": ["Our DFT code, r²SCAN single point with electric field gradients, 2 runs (10 atoms): 9 s (900 k-points) and 15 s (2,000 k-points) on 16 vCPUs (AMD EPYC).", "Our DFT code, r²SCAN single point (10 atoms, 448 k-points): 23 s on 4 vCPUs (AMD EPYC).", "Together these used 7.9 vCPU-minutes."]}}